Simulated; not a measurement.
{"formula": "Ti3SiC2", "space_group": "P6_3/mmc", "property": "dilute substitutional solute", "of": {"solute": "Hf"}, "method": {"name": "r²SCAN supercell, relaxed in a fixed cell and corrected for its strain", "program": "dft", "known_error": "In pure non-magnetic metals, plain r²SCAN missed 22 measured heats of solution by 0.13 eV on average and up to 0.5, 32 changes of volume by 0.6 Å³ and up to 3.8, with transition metals' the worst, and 18 bindings with a vacancy by 0.07 eV and up to 0.2, and all three heats at saturation were 0.3 to 0.7 eV too high; no compound was checked."}, "notes": ["Those differ slightly, which adds to the error of any difference between the runs, and can by itself fail a check.", "One atom of Hf took the place of one of Ti or Si or C in a supercell of 108 atoms that repeats every 9.2 Å, and the atoms were relaxed in the fixed cell. Each of four unlike sites was calculated.", "No site between the atoms was calculated. Each relaxation kept its starting symmetry, so a lower form with less would have been missed. Zero-point motion and the entropy of vibrations are left out.", "An element's sites are numbered in the order in which the structure lists them."], "structure": {"cell": {"a": 3.067, "c": 17.68}, "sites": [["Ti", "2a", 0, 0, 0], ["Ti", "4f", "1/3", "2/3", 0.1349], ["Si", "2b", 0, 0, 0.25], ["C", "4f", "1/3", "2/3", 0.5725]], "relaxed_in": "r²SCAN", "starting_structure": "a measured one from the Crystallography Open Database"}, "values": {"replaces": "Ti", "site": ["Ti", "4f", "1/3", "2/3", 0.1349], "heat_of_solution_from_its_element_eV": -1.3, "chemical_potential_of_the_replaced_atom_for_that_heat_from_its_element_eV": -1.5, "heat_of_solution_at_saturation_eV": 0.39, "change_of_volume_Å3_per_solute_atom": 4.3}, "ground_state": {"method": "r²SCAN", "program": "dft", "energy_above_hull_meV_per_atom": 0, "magnetic_order": "none"}, "notes_on_the_results": {"notes": ["Its heat of solution on Ti2 is −1.30 eV, counted from hcp Hf (space group P6_3/mmc), so dissolving it gives off heat. That is for the growth of the host that favours the solute most, with a chemical potential, counted from the element at 0 K, of −1.50 eV for Ti, in equilibrium with solid TiC from the Materials Project and solid SiC from the Materials Project. It would be −1.23 eV on Ti1, 0.83 eV on Si and 8.12 eV on C, in the growth that favours each. At saturation the heat on Ti2 is 0.39 eV, with chemical potentials, counted from the elements at 0 K, of −1.65 eV for Hf and −1.47 eV for Ti, in equilibrium with solid TiSi from the Materials Project and solid HfC from the Materials Project. The higher that is, the less dissolves.", "Relaxing moves the nearest atoms: 3 C by 0.03 Å outwards on average. By the cell's stress and the host's bulk modulus, each atom of Hf would swell the crystal by 4.3 Å³, or 36% of a mean atom's volume. No moment was put on the solute."]}, "run_times": {"this_property": ["Choice of a supercell: 1 s on 16 vCPUs (Intel Xeon).", "r²SCAN single point, 10 runs: from 6 s (12 atoms, 1,764 k-points) to 3.9 min (108 atoms, 196 k-points) on 16 vCPUs, summing to 18 min.", "r²SCAN relaxation in a fixed cell, 9 runs (108 atoms, 18 k-points): from 47 s (4 steps) to 3.4 min (11 steps) on 16 vCPUs (AMD EPYC), summing to 13 min.", "r²SCAN single point (108 atoms, 196 k-points, spin-polarised): 68 min on 16 vCPUs (AMD EPYC).", "Together these used 26 vCPU-hours.", "Its runs, timed or not, include those on the perfect crystal, but not any shared ones behind its elements' energies and its competing phases."]}}